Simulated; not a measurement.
{"formula": "Sr2FeSnO6", "space_group": "P4/mmm", "property": "relaxed structure and formation energy", "method": {"name": "r²SCAN+U (U = 2.5 eV on Fe)", "program": "dft", "known_error": "On oxides and halides with a U in our tests, it missed measured formation enthalpies by 0.03 eV per atom and volumes by 1% on average. Its competing phases and elements may have used any of our builds. Put on one zero, their energies agreed within 0.13 meV per atom in nine of ten, but about one magnetic run in fifty ended in another state."}, "notes": ["A learned potential took the relaxation's first steps, and DFT finished it. No distortion of lower symmetry was looked for, except any that an order of spins or orbitals brings, so the crystal may be unstable against one.", "The values with spin–orbit coupling rest on a further run, with no atom moved and the spins started along c. All the others leave it out.", "The hull is built from a list of measured and predicted phases of these elements, in the same method. Most of those were relaxed by a learned potential and then loosely by DFT, which in a few left the potential's cell as it was.", "The energies of the metals with a U, and of O₂, F₂ and Cl₂, each have a shift that is fitted to measured formation enthalpies.", "The states at the Fermi level are averaged over about 0.1 eV.", "A label such as O1 counts that element's sites, in the structure's order.", "The formation energy is relative to fcc Sr (ferromagnetic in r²SCAN, unlike the real metal; the moments lower that metal by about 8 meV per Sr atom), Fe's fitted energy, grey Sn and O₂'s fitted energy.", "The relaxed crystal is itself among the listed phases, one from the Materials Project.", "r²SCAN+U can choose the wrong magnetic order, or give one to a crystal that really has none."], "caution": "Some of these results are doubtful; see the notes after them.", "structure": {"cell": {"a": 3.98, "c": 7.866}, "sites": [["Sr", "2g", 0, 0, 0.2345], ["Fe", "1c", 0.5, 0.5, 0], ["Sn", "1d", 0.5, 0.5, 0.5], ["O", "2e", 0, 0.5, 0.5], ["O", "2f", 0, 0.5, 0], ["O", "2h", 0.5, 0.5, 0.2382]], "relaxed_in": "r²SCAN+U (U = 2.5 eV on Fe)", "before_relaxation": {"source": "a calculated one from the Materials Project", "space_group": "P4/mmm", "cell": {"a": 4.033, "c": 7.995}, "sites": [["Sr", "2g", 0, 0, 0.2346], ["Fe", "1c", 0.5, 0.5, 0], ["Sn", "1d", 0.5, 0.5, 0.5], ["O", "2e", 0, 0.5, 0.5], ["O", "2f", 0, 0.5, 0], ["O", "2h", 0.5, 0.5, 0.2399]]}}, "values": {"formation_energy_eV_per_atom": -2.362, "energy_above_hull_meV_per_atom": 42, "band_gap_eV": 0.0, "states_at_fermi_level_per_eV_per_atom": 0.07, "unenhanced_sommerfeld_coefficient_mJ_per_K2_per_mol_of_atoms": 0.16, "density_g_per_cm3": 5.94, "volume_Å3_per_atom": 12.46, "magnetic_order": "ferromagnetic", "kind_of_order_is_decided_in_this_method": false, "net_moment_μB_per_formula_unit": 4.0, "formation_energy_with_spin_orbit_eV_per_atom": -2.359, "band_gap_with_spin_orbit_eV": 0.0, "states_at_fermi_level_with_spin_orbit_per_eV_per_atom": 0.07, "dimensions_of_bonding": 3, "is_polar": false, "nearest_neighbours_Å": {"Fe–O": 1.87, "Sn–O": 1.99, "Sr–O": 2.71}, "neighbours": {"Sr": "12 O (4 at 2.71, 4 at 2.81 and 4 at 2.88 Å) [SrO₁₂ cuboctahedron]", "Fe": "6 O (2 at 1.87 and 4 at 1.99 Å) [FeO₆ octahedron]", "Sn": "6 O (4 at 1.99 and 2 at 2.06 Å) [SnO₆ octahedron]", "O1": "2 Sn at 1.99 Å (180° apart) and 4 Sr at 2.88 Å", "O2": "2 Fe at 1.99 Å (180° apart) and 4 Sr at 2.71 Å", "O3": "1 Fe at 1.87 Å, 1 Sn at 2.06 Å (Fe–O–Sn 180°) and 4 Sr at 2.81 Å"}, "shortest_distances_of_other_pairs_Å": {"Sr–Fe": 3.36, "Sr–Sn": 3.5, "Sr–Sr": 3.69, "Fe–Sn": 3.93, "Fe–Fe": 3.98, "Sn–Sn": 3.98}, "lowest_mixture_of_other_formulas": [{"formula": "SrFeO3", "space_group": "Pm-3m", "share_of_atoms": 0.5, "formation_energy_eV_per_atom": -2.236, "structure_is_from": "the Materials Project"}, {"formula": "SrSnO3", "space_group": "Pnma", "share_of_atoms": 0.5, "formation_energy_eV_per_atom": -2.571, "structure_is_from": "the Materials Project"}], "energy_above_that_mixture_meV_per_atom": 42}, "notes_on_the_results": {"notes": ["Through its 12 O, Sr shares faces with 6 Sr, 4 Fe and 4 Sn, and corners with 12 Sr. Through its 6 O, Fe shares faces with 8 Sr, and corners with 4 Fe (Fe–O–Fe 180°) and 2 Sn. Through its 6 O, Sn shares faces with 8 Sr, and corners with 2 Fe and 4 Sn (Sn–O–Sn 180°).", "Another structure of this formula, one from the Materials Project in space group Cmmm, lies 1 meV per atom below the crystal, which counts as a tie, and has nearly the same volume.", "The magnetic order is undecided, since the lowest states are too close to rank with confidence.", "The Fe ions lie on a symmetry axis and, by a rough count from the net moment, may have their d level partly filled, and no run started from a Jahn–Teller distortion that alternates from ion to ion. So r²SCAN+U could have missed a gap that needs such a distortion, or an order of the orbitals or charges.", "Occupations of the d shells' natural orbitals, out of 1 for each spin, with U = 2.5 eV on Fe: Fe, majority 1.00 × 3, 0.91, 0.85 and minority 0.31, 0.27, 0.17 × 2, 0.14.", "The electrons with a U may settle in several states, and this is the lowest that a search found in this cell.", "The crystal comes out as a metal with its U, which suits insulators: a U favours moments, and an order of charges or orbitals that would open a gap can be missed."]}, "run_times": {"relaxation_and_ground_state": ["r²SCAN+U single point, 12 runs (spin-polarised): from 9 s (10 atoms, 75 k-points, light settings) to 45 s (20 atoms, 144 k-points, light settings) on 4 vCPUs (Intel Xeon), summing to 3.8 min.", "r²SCAN+U single point, 7 runs (spin-polarised): from 6 s (20 atoms, 144 k-points, light settings) to 57 s (40 atoms, 256 k-points) on 16 vCPUs, summing to 3.1 min.", "r²SCAN+U search for the lowest filling of the orbitals, 2 runs (10 atoms, 18 k-points, spin-polarised, light settings): 7 to 12 s each on 4 vCPUs (Intel Xeon).", "r²SCAN+U relaxation, 2 runs (spin-polarised, 5 steps): 27 s (40 atoms, 80 k-points) and 28 s (10 atoms, 294 k-points) on 16 vCPUs.", "r²SCAN+U single point (10 atoms, 216 k-points, light settings): 15 s on 4 vCPUs (Intel Xeon).", "r²SCAN+U single point with band energies, 2 runs (10 atoms, 1,024 k-points, spin-polarised): 7 s (bands at 27 k-points) and 12 s (bands at 178 k-points) on 16 vCPUs (AMD EPYC).", "r²SCAN+U single point with density of states (10 atoms, 144 k-points, 1,152-point k-mesh for the density of states, spin-polarised): 7 s on 16 vCPUs (AMD EPYC).", "r²SCAN+U+SOC single point with density of states (10 atoms, 144 k-points, 1,152-point k-mesh for the density of states): 37 s on 16 vCPUs (Intel Xeon).", "Together these used 98 vCPU-minutes."]}}